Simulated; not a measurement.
{"material": "A free film of β (C2/m) Ga2O3 with (100) faces, 6 layers of cations thick, in a 2×1 cell, at its crystal's own lattice, bare, doped with 1 × (1 Sc for Ga) in the cell", "series": ["A free film of β (C2/m) Ga2O3 with (100) faces, 6 layers of cations thick, in a 2×1 cell, at its crystal's own lattice, bare, doped with 1 × (a dopant's neutral group) in the cell. What changes is the dopant."], "method": "Plane-wave PAW DFT in VASP 6.6.1, with static nuclei and a 600 eV cutoff, on a neutral periodic film of Ga23ScO36 with 14 Å of vacuum and a dipole correction. It was cut from the crystal's r²SCAN+rVV10 structure (indexed on a cell of 12.246, 3.042 and 5.813 Å at 90.0°, 103.8° and 90.0°), with a face of 6.084 × 5.813 Å at 90.0°. Energies are on a 3×3 k-mesh. Levels are on a 3×4 one with Γ, which can miss a band's edge, and so are HSE06's energies, as differences from r²SCAN+rVV10's. One-shot HSE06 is HSE06's energy and levels on r²SCAN+rVV10's orbitals, without self-consistency. There is no vibrational energy, substrate or electrode. The cell has 24 cation sites, 4 in each layer, so the dopants aren't dilute. At each depth the learned potential PET-MAD, with an electrostatic term of ours, searched their sites and surroundings, from the undoped film's r²SCAN+rVV10 structure. The dopants stay in the named layers of cations, or for an anion beside them, and anything that only balances their charge may lie about a layer further. The middle is only 2 layers under a face's, so it isn't the bulk. It is both central layers, which dopants may share, so the sign of the vacuum's step there can depend on which the search took. r²SCAN+rVV10 relaxed the lowest few, with every atom free and steps from PET-MAD, and the other functionals' values are single points on the lowest that keeps the phase, or failing that the lowest. For the solution energy the undoped film takes up 1 cation of bixbyite Sc2O3 and gives off 1 cation of β-Ga2O3. By our own mark, a doped film keeps its phase if the bonds of the half of its cations that lie furthest from the dopants are, as vectors, within 0.16 Å of the undoped film's on average.", "known_errors": ["r²SCAN+rVV10's segregation energies, against 4 estimated from annealed surfaces (Y in ZrO2 and Al2O3, Ca in MgO and Mg in Al2O3): 143% off on average (our mark is 50%), and 3 are too large in size; 4 of 4 have the right sign. This missed our marks. Their trends across dopants, and the solution energies, are unchecked.", "The crystals' ionisation energies in HSE06, one-shot or self-consistent, against 9 from photoemission on oxides and GaN: 7% off on average (our mark is 10%), and 3 are too large in size; the changes between them are 71% off (mark 50%), and 24 of 27 go the right way. This missed our marks.", "A search with twice the effort, from another seed, found a lower form, by over 0.05 eV a cell, in 3 of 35 of the dopants' depths that keep their phase. The largest gain was 1.05 eV a cell, or 70% of their mean solution energy.", "In PBEsol, Quantum ESPRESSO's energies for each area differ from VASP's by 1.1% on average, in 82 of our bare films.", "On average over the 11 of our bare Ga2O3 films that had both, one-shot HSE06 differs from self-consistent HSE06 by 0.3% in the energy for each area, +0.09 eV (+1.2%) in the ionisation energy and +0.02 eV (+0.5%) in the gap.", "A dopant's own empty level may be further off. One-shot gaps are wider than self-consistent ones by 10% in TiO2, 32% in CeO2, and within 5% of them in our other compounds that had both.", "A doped film often has several nearly tied forms, and which is lowest can change the vacuum's step by 1 eV, or as much as its whole size."], "thickness_at_the_crystal's_density_nm": 1.78, "segregation_energy_eV_per_Sc": {"about": "The film's energy with the dopants there, over that with them in its middle.", "in the top layer": {"r²SCAN+rVV10": -0.231, "r²SCAN": -0.2, "PBEsol": -0.17, "LDA": -0.207, "one-shot HSE06": -0.158, "methods_agree_on_the_sign": "yes"}, "in the second layer": {"r²SCAN+rVV10": -0.059, "r²SCAN": -0.063, "PBEsol": -0.058, "LDA": -0.052, "one-shot HSE06": -0.066, "methods_agree_on_the_sign": "yes"}}, "about_the_edges": "Against the vacuum beside each face. The film's own edges are its last filled and first empty levels, wherever in the film they lie.", "the_undoped_film's_own_edges_eV": {"r²SCAN+rVV10": {"top": {"ionisation_energy": 7.34, "electron_affinity": 4.44}, "bottom": {"ionisation_energy": 7.34, "electron_affinity": 4.44}, "gap": 2.9}, "one-shot HSE06": {"top": {"ionisation_energy": 8.18, "electron_affinity": 4.12}, "bottom": {"ionisation_energy": 8.18, "electron_affinity": 4.12}, "gap": 4.05}}, "about_the_sites": "Coordinations are Hoppe's effective ones, with their weighted bond lengths, and charges are Bader's.", "with_the_dopants": {"in the top layer": {"search": "PET-MAD relaxed 176 starts, of which 0 left the phase, and r²SCAN+rVV10 relaxed 1. Of PET-MAD's starts, 2 came from the forms that like dopants or hosts take.", "r²SCAN+rVV10_change_in_the_bonds_far_from_them_A": 0.0, "that_change_in_each_layer_from_the_top_A": [0.08, 0.02, 0.01, 0.0, 0.0, 0.0], "solution_energy_eV_per_Sc": {"r²SCAN+rVV10": 0.104, "r²SCAN": 0.113, "PBEsol": 0.155, "LDA": 0.13, "one-shot HSE06": 0.073, "methods_agree_on_the_sign": "yes"}, "change_from_the_undoped_film_in_the_top's_vacuum_over_the_bottom's_eV": {"r²SCAN+rVV10": -0.31, "r²SCAN": -0.31, "PBEsol": -0.31, "LDA": -0.3}, "the_film's_own_edges_eV": {"r²SCAN+rVV10": {"top": {"ionisation_energy": 7.02, "electron_affinity": 4.05}, "bottom": {"ionisation_energy": 7.33, "electron_affinity": 4.37}, "gap": 2.96}, "one-shot HSE06": {"top": {"ionisation_energy": 7.85, "electron_affinity": 3.74}, "bottom": {"ionisation_energy": 8.16, "electron_affinity": 4.05}, "gap": 4.11}}, "r²SCAN+rVV10_sites": [{"what": "Sc", "depth_under_the_top_layer_A": -0.39, "coordination": 5.0, "bond_A": 2.057, "bader_charge_e": 2.12}]}, "in the second layer": {"search": "PET-MAD relaxed 175 starts, of which 0 left the phase, and r²SCAN+rVV10 relaxed 1. Of PET-MAD's starts, 1 came from the forms that like dopants or hosts take.", "r²SCAN+rVV10_change_in_the_bonds_far_from_them_A": 0.0, "that_change_in_each_layer_from_the_top_A": [0.03, 0.07, 0.03, 0.01, 0.0, 0.0], "solution_energy_eV_per_Sc": {"r²SCAN+rVV10": 0.276, "r²SCAN": 0.25, "PBEsol": 0.267, "LDA": 0.285, "one-shot HSE06": 0.166, "methods_agree_on_the_sign": "yes"}, "change_from_the_undoped_film_in_the_top's_vacuum_over_the_bottom's_eV": {"r²SCAN+rVV10": -0.17, "r²SCAN": -0.17, "PBEsol": -0.17, "LDA": -0.17}, "the_film's_own_edges_eV": {"r²SCAN+rVV10": {"top": {"ionisation_energy": 7.18, "electron_affinity": 4.26}, "bottom": {"ionisation_energy": 7.35, "electron_affinity": 4.43}, "gap": 2.92}, "one-shot HSE06": {"top": {"ionisation_energy": 8.01, "electron_affinity": 3.94}, "bottom": {"ionisation_energy": 8.18, "electron_affinity": 4.11}, "gap": 4.07}}, "r²SCAN+rVV10_sites": [{"what": "Sc", "depth_under_the_top_layer_A": 3.36, "coordination": 5.8, "bond_A": 2.078, "bader_charge_e": 2.12}]}, "in the middle": {"search": "PET-MAD relaxed 175 starts, of which 0 left the phase, and r²SCAN+rVV10 relaxed 1. Of PET-MAD's starts, 1 came from the forms that like dopants or hosts take.", "r²SCAN+rVV10_change_in_the_bonds_far_from_them_A": 0.01, "that_change_in_each_layer_from_the_top_A": [0.0, 0.01, 0.02, 0.07, 0.03, 0.01], "solution_energy_eV_per_Sc": {"r²SCAN+rVV10": 0.336, "r²SCAN": 0.313, "PBEsol": 0.325, "LDA": 0.337, "one-shot HSE06": 0.231, "methods_agree_on_the_sign": "yes"}, "change_from_the_undoped_film_in_the_top's_vacuum_over_the_bottom's_eV": {"r²SCAN+rVV10": -0.16, "r²SCAN": -0.16, "PBEsol": -0.15, "LDA": -0.16}, "the_film's_own_edges_eV": {"r²SCAN+rVV10": {"top": {"ionisation_energy": 7.19, "electron_affinity": 4.34}, "bottom": {"ionisation_energy": 7.35, "electron_affinity": 4.5}, "gap": 2.85}, "one-shot HSE06": {"top": {"ionisation_energy": 8.03, "electron_affinity": 4.03}, "bottom": {"ionisation_energy": 8.18, "electron_affinity": 4.19}, "gap": 4.0}}, "r²SCAN+rVV10_sites": [{"what": "Sc", "depth_under_the_top_layer_A": 9.3, "coordination": 5.8, "bond_A": 2.075, "bader_charge_e": 2.12}]}}, "r²SCAN+rVV10_structure_with_the_dopants_in_the_top_layer": {"cell_A": [[6.084, 0.0, 0.0], [0.0, 5.813, 0.0], [0.0, 0.0, 30.0]], "fractional_positions": {"O": "0.2643 0.7173 0.7667; 0.7373 0.7173 0.7667; 0.2642 0.2695 0.7661; 0.7373 0.2695 0.7661; 0.0008 0.9914 0.7015; 0.5007 0.9900 0.6987; 0.0008 0.4976 0.6932; 0.5008 0.4968 0.6930; 0.7520 0.2139 0.6305; 0.2495 0.2139 0.6305; 0.2497 0.7709 0.6286; 0.7518 0.7709 0.6286; 0.0008 0.9698 0.5676; 0.5008 0.9706 0.5675; 0.5007 0.5235 0.5655; 0.0007 0.5229 0.5653; 0.2507 0.2402 0.5011; 0.7508 0.2402 0.5011; 0.2507 0.7519 0.4973; 0.7505 0.7519 0.4973; 0.5006 0.4689 0.4330; 0.0006 0.4689 0.4330; 0.0006 0.0218 0.4309; 0.5006 0.0219 0.4309; 0.7506 0.2212 0.3699; 0.2505 0.2212 0.3699; 0.7505 0.7782 0.3680; 0.2505 0.7782 0.3680; 0.5006 0.4946 0.3055; 0.0005 0.4946 0.3055; 0.0004 0.0012 0.2983; 0.5004 0.0012 0.2983; 0.2505 0.7150 0.2339; 0.7505 0.7150 0.2339; 0.2505 0.2831 0.2333; 0.7505 0.2831 0.2333", "Sc": "0.0008 0.4939 0.7600", "Ga": "0.5007 0.4936 0.7565; 0.2573 0.9926 0.7358; 0.7442 0.9927 0.7358; 0.7509 0.4921 0.6587; 0.2507 0.4921 0.6587; 0.0007 0.0063 0.6358; 0.5007 0.0077 0.6346; 0.7512 0.7337 0.5617; 0.2501 0.7337 0.5617; 0.0007 0.2457 0.5359; 0.5007 0.2471 0.5357; 0.0006 0.7456 0.4627; 0.5006 0.7457 0.4626; 0.7505 0.2584 0.4368; 0.2505 0.2584 0.4368; 0.0004 0.9851 0.3633; 0.5004 0.9851 0.3633; 0.7505 0.5000 0.3396; 0.2505 0.5000 0.3396; 0.2504 0.9998 0.2628; 0.7504 0.9998 0.2628; 0.5005 0.4987 0.2423; 0.0005 0.4988 0.2423"}}, "run_times": ["a crystal's r²SCAN+rVV10 relaxation in VASP, with steps from PET-MAD (10 atoms): 616 s on 16 vCPUs (AMD EPYC).", "a search of the faces with the learned potential PET-MAD, 4 runs (30 to 60 atoms): 108 to 244 s each on 16 vCPUs (AMD EPYC).", "a film's r²SCAN+rVV10 relaxation in VASP, with steps from PET-MAD (30 atoms): 714 s on 16 vCPUs (Intel Xeon).", "a film's r²SCAN+rVV10 relaxation in VASP, with steps from PET-MAD, 4 runs (60 atoms): 741 to 1,512 s each on 32 vCPUs (AMD EPYC, Intel Xeon).", "a search of the dopants' sites with the learned potential PET-MAD, 6 runs (60 atoms): 48 to 85 s each on 32 vCPUs (AMD EPYC, Intel Xeon).", "a search of the dopants' sites with the learned potential PET-MAD, 3 runs (60 atoms): 23 to 49 s each on 8 vCPUs (AMD EPYC, Intel Xeon).", "a film's single points in VASP, in r²SCAN+rVV10, r²SCAN, PBEsol and the LDA, with Bader's charges by critic2, 4 runs (60 atoms): 1,070 to 1,657 s each on 32 vCPUs (AMD EPYC).", "a film's one-shot HSE06 single point in VASP, after one in r²SCAN+rVV10, 4 runs (60 atoms): 2,322 to 2,859 s each on 32 vCPUs (AMD EPYC, Intel Xeon).", "a crystal's single points in VASP, in r²SCAN+rVV10, r²SCAN, PBEsol and the LDA, with Bader's charges by critic2, 2 runs (10 to 20 atoms): 281 to 349 s each on 16 vCPUs (AMD EPYC, Intel Xeon).", "a crystal's one-shot HSE06 single point in VASP, after one in r²SCAN+rVV10, 2 runs (10 to 20 atoms): 464 to 770 s each on 16 vCPUs (AMD EPYC).", "a crystal's r²SCAN+rVV10 relaxation in VASP, with steps from PET-MAD (40 atoms): 2,650 s on 32 vCPUs (AMD EPYC).", "a crystal's single points in VASP, in r²SCAN+rVV10, r²SCAN, PBEsol and the LDA, with Bader's charges by critic2 (40 atoms): 1,734 s on 32 vCPUs (AMD EPYC).", "a crystal's one-shot HSE06 single point in VASP, after one in r²SCAN+rVV10 (40 atoms): 1,648 s on 32 vCPUs (AMD EPYC)."]}